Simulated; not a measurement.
{"material": "amorphous Al₁O₀.₆N₀.₆ on GaN", "family": "amorphous insulators on GaN and silicon carbide", "design": {"channel": "GaN", "host": "Al", "guest": null, "share": 0.5, "nitrogen": 0.5}, "what": "band alignment of amorphous Al₁O₀.₆N₀.₆ on GaN(0001)", "method": "The line-up is the mean of 10 stacks in r²SCAN, and the insulator's edges are the median of 6 vibrating cells in dielectric-dependent PBE0. All were quenched with the learned potential PET-MAD. The channel's edges are HSE06's, with spin–orbit coupling. The code is our DFT code, but for the channel's lattice and spin–orbit shift and the permittivity, which are VASP's. The interfaces are abrupt, with no interlayer. A stack has a gap if r²SCAN gives it over 0.3 eV at its one k-point. The others are averaged in, and the barriers are unsound if they are the majority. VASP is version 6.6.1, in our patched build r9 for the channel, and our patched build r10 for the permittivity. Stacks and cells of the glass are tested by their structures, with limits of our own, and those that fail are left out of the means. A stack fails if no chain of bonds leads through its insulator, if it holds a molecule of N₂, or if it partly crystallised. A cell of the glass fails for either of the last two reasons, and also counts as partly crystallised if neighbouring cations' bond-order vectors q₆ overlap by over 0.5 on average. One with a bond between two anions is also run in r²SCAN on 2×2×2 k-points, and fails unless it has a gap of at least 0.5 eV there. Any that fail several tests are counted under only one. The method's own check against measurements was made without these tests. PET-MAD gives forces in two ways, as the gradient of its energy and by a quicker direct prediction, which needn't agree with it. The glass alone was quenched with the gradient. The stacks, and the glasses in the method's own check against measurements, were quenched with the direct forces. On average, the middles of the stacks' films are 100% as dense as the glass. The optical permittivity is from r²SCAN in VASP.", "check_against_measurements": {"summary": "Barriers for holes were compared with 18 photoemission values from three groups, mostly of simple oxides on GaN. A change of insulator within one group's values was 0.63 eV off, against 1.03 eV for predicting no change, but among the metal oxides alone it was hardly better than predicting no change. Barriers for electrons failed the same check (1.6 eV off, no better than no change), and oxynitrides, the interface's own dipole and the other properties are unchecked.", "properties": {"barrier for holes": {"bar": "missed, with an error in a change of 0.63 eV, where 0.5 was allowed and predicting no change gives 1.03", "least_change_taken_as_resolved": "0.65 eV"}}, "failed": {"barrier for electrons": "an error in a change of 1.63 eV, against a bar of 0.50 and 1.60 for predicting no change"}}, "known_limit": "Against 12 measured cases on GaN and SiC, ten of this method's conduction edges were within about 0.8 eV, as often high as low. MgO's was about 3 eV too low, and that of an oxide of Al and Ti 1.5 eV too high. So a change in the barrier for electrons between insulators was no better than predicting none.", "caveats": ["By our own rule, a cell is partly crystallised if its cations' strongest Bragg peak is over half a perfect crystal's. Glassy ones have 0.15 to 0.4 of it, and some lie between.", "The hybrid's gaps of these glasses can miss those of real films by about 2 eV either way. Silica's is 9.9 eV against a measured 8.9 (Afanas'ev and Stesmans, 2000), and MgO's barriers on GaN are 2.3 eV for holes and 0.1 for electrons, against a measured 1.2 and 2.8 (Supardan and colleagues, 2019)."], "percent_of_stacks_with_a_gap": null, "channel_gap_ev": 3.154, "values": {"electron_barrier_ev": null, "hole_barrier_ev": null, "insulator_gap_ev": 4.998, "density_g_cm3": 3.007, "optical_permittivity": 3.534}, "standard_errors_of_sampling": {"electron_barrier_ev": null, "hole_barrier_ev": null, "insulator_gap_ev": 0.116, "density_g_cm3": 0.029, "optical_permittivity": 0.027}, "tests_of_the_structures": {"stacks": {"calculated": 10, "passed": 10}, "cells_of_the_glass": {"calculated": 6, "passed": 6}}, "definitions": "The barrier for holes is the channel's valence edge less the insulator's, and that for electrons is the insulator's conduction edge less the channel's. By our own rule, the glass's valence edge passes over one filled level for every 20 anions, which in oxides usually puts it 0.2 to 0.7 eV under the highest, and with nitrogen can put it further. Its conduction edge passes over up to as many empty levels that are spread over fewer than ten atoms.", "notes_on_the_results": {"why_null": "Values of percent_of_stacks_with_a_gap, electron_barrier_ev and hole_barrier_ev that aren't known to be sound are left out."}, "run_times": ["r²SCAN and HSE06 on the channel's crystal in our DFT code (4 atoms): 11 s on 16 vCPUs (Intel Xeon).", "melt and quench of the insulator on the channel with PET-MAD, 10 runs (316 atoms): 770 to 1,393 s each on 16 vCPUs (AMD EPYC, Intel Xeon).", "r²SCAN relaxation of the stack in our DFT code, 10 runs (406 atoms): 304 to 527 s each on 16 vCPUs (AMD EPYC, Intel Xeon).", "melt, quench and vibrations of the glass with PET-MAD, on its energy's gradient, 6 runs (132 atoms): 3,663 to 5,017 s each on 4 vCPUs (Intel Xeon).", "r²SCAN relaxation of the glass in our DFT code, 6 runs (132 atoms): 74 to 415 s each on 16 vCPUs (AMD EPYC, Intel Xeon).", "levels of the glass in our DFT code, once with HSE06 and twice with dielectric-dependent PBE0, 6 runs (132 atoms): 124 to 283 s each on 16 vCPUs (AMD EPYC)."]}